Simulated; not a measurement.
{"material": "amorphous Mg₀.₈Al₀.₂O₀.₆₇N₀.₂₉ on GaN", "family": "amorphous insulators on GaN and silicon carbide", "design": {"channel": "GaN", "host": "Mg", "guest": "Al", "share": 0.2, "nitrogen": 0.3}, "what": "one cell of amorphous Mg₀.₈Al₀.₂O₀.₆₇N₀.₂₉", "formula": "Al14Mg56N20O47", "method": "Quenched from the melt with the learned potential PET-MAD, which also gave the vibrations, and relaxed with its cell in r²SCAN (our DFT code). The gap with vibrations is from one snapshot, so its difference from the gap at rest is noisy. A gap is at Γ. It passes over one filled level for every 20 anions, and up to as many empty ones that are spread over fewer than ten atoms. The optical permittivity is from r²SCAN in VASP.", "check_against_measurements": {"summary": "Barriers for holes were compared with 18 photoemission values from three groups, mostly of simple oxides on GaN. A change of insulator within one group's values was 0.63 eV off, against 1.03 eV for predicting no change, but among the metal oxides alone it was hardly better than predicting no change. Barriers for electrons failed the same check (1.6 eV off, no better than no change), and oxynitrides, the interface's own dipole and the other properties are unchecked.", "properties": {"barrier for holes": {"bar": "missed, with an error in a change of 0.63 eV, where 0.5 was allowed and predicting no change gives 1.03", "least_change_taken_as_resolved": "0.65 eV"}}, "failed": {"barrier for electrons": "an error in a change of 1.63 eV, against a bar of 0.50 and 1.60 for predicting no change"}}, "known_limit": "Against 12 measured cases on GaN and SiC, ten of this method's conduction edges were within about 0.8 eV, as often high as low. MgO's was about 3 eV too low, and that of an oxide of Al and Ti 1.5 eV too high. So a change in the barrier for electrons between insulators was no better than predicting none.", "caveats": ["By our own rule, a cell is partly crystallised if its cations' strongest Bragg peak is over half a perfect crystal's. Glassy ones have 0.15 to 0.4 of it, and some lie between.", "The hybrid's gaps of these glasses can miss those of real films by about 2 eV either way. Silica's is 9.9 eV against a measured 8.9 (Afanas'ev and Stesmans, 2000), and MgO's barriers on GaN are 2.3 eV for holes and 0.1 for electrons, against a measured 1.2 and 2.8 (Supardan and colleagues, 2019)."], "quench_ps": 13.8, "partly_crystallised": false, "density_g_cm3": 2.917, "optical_permittivity_zz": 3.488, "gap_ev": {"r2scan": 2.36, "hse06": 3.081, "dielectric_dependent_pbe0": 4.094, "dielectric_dependent_pbe0_with_vibrations": 3.977}, "cations": {"Al": {"anions_around": 4.143, "median_bond_angstrom": 1.819}, "Mg": {"anions_around": 4.429, "median_bond_angstrom": 2.073}}, "largest_force_left_ev_angstrom": 0.021, "structure_from_learned_potential": {"lattice_angstrom": [[11.649, 0.0, 0.0], [0.0, 11.649, 0.0], [0.0, 0.0, 11.649]], "sites_fractional": [["Mg", 0.4572, 0.1261, 0.5387], ["O", 0.3007, 0.2954, 0.3635], ["Mg", 0.5336, 0.567, 0.0655], ["O", 0.997, 0.311, 0.1938], ["N", 0.1396, 0.508, 0.1435], ["Mg", 0.5648, 0.1535, 0.2911], ["O", 0.3465, 0.0433, 0.4423], ["Mg", 0.1249, 0.3981, 0.7631], ["Mg", 0.3038, 0.78, 0.6641], ["O", 0.1628, 0.0772, 0.9859], ["N", 0.3991, 0.9678, 0.9476], ["Mg", 0.6777, 0.8611, 0.2725], ["Al", 0.0551, 0.4643, 0.5384], ["Mg", 0.9304, 0.5608, 0.8703], ["N", 0.6127, 0.1537, 0.4718], ["O", 0.3181, 0.5481, 0.3212], ["Mg", 0.8904, 0.2861, 0.9771], ["Mg", 0.8031, 0.6304, 0.155], ["N", 0.9151, 0.3949, 0.5567], ["Mg", 0.2285, 0.9224, 0.8997], ["N", 0.5185, 0.7618, 0.392], ["O", 0.8271, 0.7755, 0.2462], ["Mg", 0.7973, 0.5474, 0.6198], ["O", 0.0984, 0.7134, 0.2815], ["Al", 0.0198, 0.6596, 0.6387], ["N", 0.644, 0.7043, 0.6416], ["O", 0.5234, 0.2701, 0.9827], ["N", 0.6559, 0.5509, 0.1797], ["O", 0.2889, 0.7621, 0.8552], ["Mg", 0.7803, 0.0621, 0.1035], ["Mg", 0.4111, 0.4303, 0.8976], ["Mg", 0.9586, 0.2208, 0.5296], ["O", 0.5255, 0.3193, 0.2377], ["Al", 0.4118, 0.2589, 0.7187], ["O", 0.0486, 0.9292, 0.3325], ["O", 0.8037, 0.9069, 0.4723], ["Al", 0.0935, 0.8962, 0.7076], ["Mg", 0.655, 0.3268, 0.4711], ["Mg", 0.3864, 0.8944, 0.3891], ["Mg", 0.5316, 0.9978, 0.0768], ["O", 0.1097, 0.3971, 0.4085], ["Mg", 0.6984, 0.7967, 0.0109], ["Mg", 0.2113, 0.1537, 0.6816], ["Mg", 0.0731, 0.1824, 0.1027], ["Al", 0.0263, 0.0749, 0.2877], ["O", 0.5856, 0.8444, 0.1283], ["Mg", 0.9998, 0.0028, 0.989], ["Al", 0.9914, 0.4525, 0.1401], ["Mg", 0.8182, 0.3343, 0.6927], ["O", 0.4766, 0.8632, 0.6578], ["Mg", 0.0928, 0.6775, 0.097], ["N", 0.3133, 0.2391, 0.8401], ["Mg", 0.4483, 0.137, 0.9032], ["Mg", 0.2004, 0.43, 0.9995], ["Al", 0.9463, 0.9643, 0.4527], ["Mg", 0.7619, 0.7489, 0.5207], ["Al", 0.512, 0.7385, 0.5604], ["O", 0.5973, 0.7899, 0.8723], ["O", 0.655, 0.0754, 0.9806], ["O", 0.8802, 0.7161, 0.6463], ["Mg", 0.7796, 0.0026, 0.8798], ["Mg", 0.6711, 0.1107, 0.6496], ["O", 0.0977, 0.2995, 0.9837], ["O", 0.085, 0.2208, 0.7718], ["O", 0.7838, 0.6049, 0.4381], ["N", 0.9184, 0.1126, 0.3983], ["Mg", 0.1614, 0.856, 0.2194], ["Mg", 0.4306, 0.785, 0.9461], ["Mg", 0.5338, 0.5049, 0.5952], ["Al", 0.2214, 0.2998, 0.498], ["O", 0.0549, 0.6585, 0.9277], ["O", 0.0244, 0.5325, 0.7252], ["Mg", 0.9289, 0.6718, 0.3467], ["Mg", 0.2025, 0.9922, 0.5239], ["O", 0.3376, 0.2406, 0.5883], ["Mg", 0.8732, 0.8858, 0.6702], ["O", 0.1331, 0.1742, 0.5287], ["Mg", 0.7462, 0.0643, 0.41], ["Mg", 0.6272, 0.5927, 0.3513], ["Mg", 0.4228, 0.4107, 0.3436], ["Mg", 0.1409, 0.555, 0.3288], ["O", 0.9053, 0.452, 0.0106], ["N", 0.4, 0.6311, 0.5975], ["O", 0.1582, 0.1438, 0.2463], ["O", 0.1899, 0.4121, 0.6066], ["Mg", 0.9303, 0.8875, 0.1705], ["Mg", 0.9492, 0.7949, 0.9405], ["Al", 0.1819, 0.6524, 0.843], ["Mg", 0.315, 0.1363, 0.3078], ["O", 0.7534, 0.2559, 0.1027], ["O", 0.1327, 0.7378, 0.7089], ["O", 0.5501, 0.464, 0.4348], ["Mg", 0.3171, 0.5062, 0.6829], ["Mg", 0.9564, 0.1131, 0.7713], ["Mg", 0.152, 0.3203, 0.2717], ["O", 0.7857, 0.519, 0.7919], ["Al", 0.4448, 0.278, 0.1156], ["O", 0.7641, 0.332, 0.3383], ["Mg", 0.3476, 0.6601, 0.4367], ["N", 0.5712, 0.5172, 0.9096], ["O", 0.8914, 0.1276, 0.9241], ["Mg", 0.6226, 0.4031, 0.7891], ["Mg", 0.4061, 0.9846, 0.7537], ["O", 0.3615, 0.4048, 0.0756], ["O", 0.6753, 0.4062, 0.6264], ["N", 0.5069, 0.1317, 0.7235], ["N", 0.0718, 0.8516, 0.0683], ["O", 0.8411, 0.1674, 0.6605], ["Mg", 0.6763, 0.3835, 0.2075], ["N", 0.2334, 0.9729, 0.71], ["Mg", 0.3043, 0.0199, 0.094], ["O", 0.9184, 0.5362, 0.2456], ["O", 0.7186, 0.9497, 0.7264], ["Mg", 0.6569, 0.6362, 0.8134], ["Mg", 0.7405, 0.493, 0.9657], ["N", 0.2454, 0.5063, 0.8464], ["N", 0.0358, 0.9066, 0.5626], ["N", 0.9451, 0.0728, 0.1554], ["Mg", 0.1114, 0.7804, 0.4467], ["Mg", 0.8626, 0.4522, 0.3945], ["Mg", 0.8622, 0.2252, 0.2521], ["N", 0.053, 0.6181, 0.4895], ["O", 0.7399, 0.3086, 0.8729], ["O", 0.686, 0.0342, 0.2495], ["O", 0.3252, 0.8929, 0.2257], ["O", 0.8252, 0.9086, 0.0165], ["O", 0.27, 0.8145, 0.4826], ["O", 0.4574, 0.4041, 0.7216], ["N", 0.9775, 0.9306, 0.8114], ["Al", 0.6674, 0.2272, 0.9784], ["O", 0.8101, 0.6694, 0.9821], ["Mg", 0.4521, 0.7746, 0.2047], ["Al", 0.6139, 0.8386, 0.7283], ["Al", 0.176, 0.2023, 0.8971], ["N", 0.4232, 0.127, 0.1657], ["Mg", 0.3102, 0.5501, 0.1563], ["O", 0.4033, 0.6709, 0.0844]]}, "structure_after_r2scan": {"lattice_angstrom": [[11.646, 0.15, 0.084], [0.15, 11.709, 0.264], [0.084, 0.264, 11.575]], "sites_fractional": [["Mg", 0.4572, 0.122, 0.5391], ["O", 0.2988, 0.2974, 0.3572], ["Mg", 0.5276, 0.5644, 0.0689], ["O", 0.994, 0.3115, 0.1962], ["N", 0.1379, 0.5024, 0.1466], ["Mg", 0.5643, 0.152, 0.2907], ["O", 0.3489, 0.0429, 0.4425], ["Mg", 0.1295, 0.3957, 0.7696], ["Mg", 0.3066, 0.7825, 0.6644], ["O", 0.16, 0.0776, 0.9899], ["N", 0.3961, 0.9672, 0.951], ["Mg", 0.6715, 0.8589, 0.2749], ["Al", 0.053, 0.4627, 0.5457], ["Mg", 0.9296, 0.5631, 0.8677], ["N", 0.6135, 0.1528, 0.47], ["O", 0.3211, 0.5501, 0.3233], ["Mg", 0.8826, 0.2893, 0.9686], ["Mg", 0.8018, 0.6397, 0.1629], ["N", 0.9159, 0.389, 0.5595], ["Mg", 0.222, 0.9177, 0.9108], ["N", 0.52, 0.7635, 0.3882], ["O", 0.8263, 0.7773, 0.2547], ["Mg", 0.8072, 0.5367, 0.6246], ["O", 0.1018, 0.7102, 0.2777], ["Al", 0.0238, 0.6599, 0.6396], ["N", 0.6447, 0.7134, 0.6417], ["O", 0.519, 0.2723, 0.9748], ["N", 0.6577, 0.5542, 0.177], ["O", 0.2879, 0.7621, 0.8605], ["Mg", 0.7788, 0.0634, 0.1031], ["Mg", 0.4167, 0.4341, 0.8966], ["Mg", 0.9628, 0.2171, 0.5245], ["O", 0.5273, 0.3189, 0.2333], ["Al", 0.414, 0.2594, 0.7148], ["O", 0.0462, 0.9236, 0.3289], ["O", 0.8089, 0.9066, 0.482], ["Al", 0.094, 0.8936, 0.7097], ["Mg", 0.6557, 0.3237, 0.4706], ["Mg", 0.3847, 0.896, 0.3855], ["Mg", 0.5298, 0.9977, 0.0768], ["O", 0.109, 0.398, 0.4115], ["Mg", 0.6969, 0.8031, 0.0066], ["Mg", 0.2148, 0.1545, 0.6826], ["Mg", 0.0686, 0.1867, 0.1005], ["Al", 0.0265, 0.072, 0.2844], ["O", 0.586, 0.8445, 0.1291], ["Mg", 0.998, 0.0052, 0.9909], ["Al", 0.9874, 0.4534, 0.1397], ["Mg", 0.8146, 0.315, 0.6888], ["O", 0.4728, 0.8664, 0.6548], ["Mg", 0.0887, 0.6749, 0.0997], ["N", 0.3095, 0.2345, 0.8328], ["Mg", 0.4483, 0.1358, 0.9007], ["Mg", 0.202, 0.4292, 0.0013], ["Al", 0.9489, 0.9625, 0.4541], ["Mg", 0.7683, 0.7459, 0.5248], ["Al", 0.5142, 0.7417, 0.5592], ["O", 0.593, 0.7906, 0.8715], ["O", 0.6526, 0.0782, 0.9797], ["O", 0.8846, 0.7168, 0.6508], ["Mg", 0.7816, 0.0088, 0.8768], ["Mg", 0.6683, 0.1054, 0.6484], ["O", 0.1001, 0.3036, 0.9777], ["O", 0.0835, 0.219, 0.7711], ["O", 0.7844, 0.6019, 0.4421], ["N", 0.9203, 0.1107, 0.397], ["Mg", 0.1627, 0.8527, 0.2133], ["Mg", 0.4288, 0.7867, 0.9484], ["Mg", 0.5338, 0.4999, 0.5922], ["Al", 0.2219, 0.3028, 0.496], ["O", 0.0542, 0.6562, 0.9282], ["O", 0.0213, 0.5261, 0.7214], ["Mg", 0.9327, 0.6688, 0.3504], ["Mg", 0.2022, 0.9953, 0.5262], ["O", 0.3426, 0.2445, 0.5825], ["Mg", 0.872, 0.8867, 0.6691], ["O", 0.1374, 0.1757, 0.5288], ["Mg", 0.7475, 0.0596, 0.4113], ["Mg", 0.6287, 0.5919, 0.3517], ["Mg", 0.424, 0.408, 0.3419], ["Mg", 0.1444, 0.5533, 0.334], ["O", 0.9015, 0.4517, 0.0108], ["N", 0.4056, 0.6323, 0.5991], ["O", 0.1571, 0.1431, 0.2446], ["O", 0.1923, 0.4115, 0.6076], ["Mg", 0.9297, 0.8877, 0.1737], ["Mg", 0.9492, 0.7973, 0.9416], ["Al", 0.1855, 0.653, 0.8468], ["Mg", 0.3129, 0.1398, 0.3072], ["O", 0.748, 0.2569, 0.097], ["O", 0.1356, 0.7337, 0.7099], ["O", 0.5491, 0.4608, 0.4318], ["Mg", 0.3165, 0.5067, 0.6819], ["Mg", 0.9613, 0.1092, 0.7686], ["Mg", 0.1477, 0.3243, 0.2702], ["O", 0.7805, 0.5273, 0.7989], ["Al", 0.4465, 0.279, 0.1134], ["O", 0.7664, 0.3338, 0.3373], ["Mg", 0.3528, 0.6604, 0.4364], ["N", 0.5704, 0.5197, 0.9135], ["O", 0.8933, 0.13, 0.9213], ["Mg", 0.6331, 0.4128, 0.794], ["Mg", 0.4011, 0.9833, 0.7588], ["O", 0.3625, 0.4072, 0.0758], ["O", 0.6787, 0.4063, 0.6267], ["N", 0.5044, 0.1267, 0.7221], ["N", 0.0725, 0.8505, 0.0639], ["O", 0.8414, 0.1543, 0.6556], ["Mg", 0.6768, 0.3845, 0.2052], ["N", 0.2312, 0.971, 0.7112], ["Mg", 0.3042, 0.0258, 0.0951], ["O", 0.9187, 0.5397, 0.2454], ["O", 0.7167, 0.9495, 0.7286], ["Mg", 0.6465, 0.6394, 0.8077], ["Mg", 0.7388, 0.5179, 0.9799], ["N", 0.2477, 0.507, 0.8465], ["N", 0.0419, 0.9058, 0.5624], ["N", 0.9433, 0.0744, 0.1542], ["Mg", 0.1138, 0.7815, 0.4444], ["Mg", 0.8632, 0.4488, 0.3951], ["Mg", 0.8608, 0.2234, 0.2514], ["N", 0.0538, 0.6181, 0.4904], ["O", 0.7408, 0.2967, 0.8581], ["O", 0.685, 0.0308, 0.2523], ["O", 0.3237, 0.8934, 0.2237], ["O", 0.8238, 0.9126, 0.0192], ["O", 0.2712, 0.8126, 0.48], ["O", 0.4601, 0.4024, 0.7229], ["N", 0.9747, 0.93, 0.8105], ["Al", 0.664, 0.2286, 0.9725], ["O", 0.8144, 0.6777, 0.9895], ["Mg", 0.4524, 0.7736, 0.2049], ["Al", 0.6113, 0.8436, 0.7253], ["Al", 0.1744, 0.2004, 0.8958], ["N", 0.4242, 0.1285, 0.1648], ["Mg", 0.3057, 0.5496, 0.1571], ["O", 0.4009, 0.6725, 0.0894]]}, "run_times": ["r²SCAN and HSE06 on the channel's crystal in our DFT code (4 atoms): 11 s on 16 vCPUs (Intel Xeon).", "melt, quench and vibrations of the glass with PET-MAD, 6 runs (137 atoms): 3,003 to 3,242 s each on 4 vCPUs (AMD EPYC).", "r²SCAN relaxation of the glass in our DFT code, 6 runs (137 atoms): 147 to 644 s each on 16 vCPUs (Intel Xeon).", "levels of the glass in our DFT code, once with HSE06 and twice with dielectric-dependent PBE0, 6 runs (137 atoms): 400 to 563 s each on 16 vCPUs (Intel Xeon).", "melt and quench of the insulator on the channel with PET-MAD, 10 runs (321 atoms): 620 to 3,644 s each on 16 vCPUs (AMD EPYC, Intel Xeon).", "r²SCAN relaxation of the stack in our DFT code, 10 runs (411 atoms): 409 to 1,240 s each on 16 vCPUs (Intel Xeon)."]}